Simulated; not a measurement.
{"formula": "AuTlSb", "space_group": "Pna2_1", "property": "electric field gradients and quadrupole couplings", "method": {"name": "r²SCAN+rVV10", "program": "dft", "known_error": "These runs use's own PAW data, which differ from the ground state's."}, "notes": ["The gradients are for atoms at rest. Vzz is the tensor's principal value of largest size. A coupling is the size of eQVzz/h, for the isotope's tabulated quadrupole moment Q (Stone, IAEA, INDC(NDS)-0833, 2021). A site's number counts its element's sites in the structure's order.", "Spin–orbit coupling is left out, which can move the gradients at and beside Au, Tl and Sb. In our tests it moved some heavy elements' by next to nothing, and Bi's in Bi₂Se₃ by over half.", "We haven't compared a gradient at Tl1 and Tl2 with measurement, so the known error doesn't cover it."], "caution": "Some of these results are doubtful; see the notes after them.", "structure": {"cell": {"a": 6.598, "b": 14.489, "c": 6.574}, "sites": [["Au", "4a", 0.0367, 0.1093, 0], ["Au", "4a", 0.0381, 0.3591, 0.4772], ["Tl", "4a", 0.0794, 0.7041, 0.386], ["Tl", "4a", 0.1238, 0.4657, 0.1119], ["Sb", "4a", 0.1045, 0.9281, 0.1192], ["Sb", "4a", 0.1531, 0.1812, 0.3657]], "relaxed_in": "r²SCAN+rVV10", "starting_structure": "a calculated one from the Materials Project"}, "values": {"sites": {"Au1": {"Vzz_1e21_V_per_m2": 27.8, "asymmetry": 0.39, "Vzz_axis": "at 88° to its shortest bond (to Sb)", "isotope": "197Au", "quadrupole_coupling_size_MHz": 367, "highest_NQR_line_MHz": 188}, "Au2": {"Vzz_1e21_V_per_m2": 24.9, "asymmetry": 0.48, "Vzz_axis": "towards a neighbouring Tl", "isotope": "197Au", "quadrupole_coupling_size_MHz": 329, "highest_NQR_line_MHz": 171}, "Tl1": {"Vzz_1e21_V_per_m2": -31.3, "asymmetry": 0.92}, "Tl2": {"Vzz_1e21_V_per_m2": -33.2, "asymmetry": 0.59}, "Sb1": {"Vzz_1e21_V_per_m2": 10.3, "asymmetry": 0.08, "isotope": "121Sb", "quadrupole_coupling_size_MHz": 135, "highest_NQR_line_MHz": 40.4}, "Sb2": {"Vzz_1e21_V_per_m2": 9.85, "asymmetry": 0.29, "isotope": "121Sb", "quadrupole_coupling_size_MHz": 129, "highest_NQR_line_MHz": 38.2}}}, "ground_state": {"method": "r²SCAN+rVV10", "program": "dft", "energy_above_hull_meV_per_atom": 0, "magnetic_order": "none"}, "notes_on_the_results": {"notes": ["By Löwdin's projections in the DFT code, Au1's d orbitals hold 9.62 electrons, and dxy + dx²−y² − (dxz + dyz)/2 − dz² is −0.09, with z along the axis of Vzz; Au2's d orbitals hold 9.61 electrons, and dxy + dx²−y² − (dxz + dyz)/2 − dz² is −0.06, with z along the axis of Vzz. These counts move charge from anions to cations, so they compare only between sites with like neighbours, and to about 0.03 electron. A positive imbalance makes Vzz more positive, but uneven p orbitals, which aren't counted, often outweigh it.", "The gradient at Au1 and Au2 is less sure than the known error says. Those of linear gold(I) were 11 to 38% too small, and those of square-planar gold(III) up to 1.9 mm/s off, most of all where the measured one is near zero.", "At Tl1, Tl2, Sb1 and Sb2, a coarser mesh of k-points may change the gradient by up to a quarter, or by 0.04 × 10²¹ V/m² where it is small.", "Where the asymmetry is near 1, Vzz's sign and axis say little."]}, "run_times": {"this_property": ["r²SCAN+rVV10 single point with electric field gradients (24 atoms, 294 k-points): 3.2 min on 16 vCPUs (Intel Xeon).", "r²SCAN+rVV10 single point with electric field gradients on a coarser k-mesh as a check (24 atoms, 168 k-points): 4.6 min on 4 vCPUs (Intel Xeon).", "r²SCAN+rVV10 single point (24 atoms, 168 k-points): 84 s on 16 vCPUs (AMD EPYC).", "Together these used 93 vCPU-minutes."]}}